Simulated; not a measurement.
{"formula": "Cs2AgSbCl6", "space_group": "Fm-3m", "property": "an insulator's quasiparticle gap, as photoemission measures it", "method": {"name": "G₀W₀, starting from the crystal as relaxed in r²SCAN+rVV10", "program": "dft", "settings": {"start": "HSE06"}, "as_run": ["G₀W₀ from HSE06, by the DFT code, on the structure that r²SCAN+rVV10 relaxed in the DFT code, with the screening's full dependence on frequency and without spin–orbit coupling or phonons."], "by_quantity": ["band gap, least direct gap: G₀W₀ from HSE06"], "in_general": "One step of many-body perturbation theory corrects a starting functional's band edges for screened exchange and correlation. Excitons, phonons and spin–orbit coupling, which usually lower absorption edges, are left out. Started from r²SCAN it averaged 0.1 eV above 24 simple solids' measured gaps, and started from HSE06 0.3, scattering by 0.2. Those tests extrapolated the basis, where this calculation takes the DFT code's correction for it, and their errors needn't hold where compact d or f levels form a band edge. The DFT code calculates the quasiparticle levels. Our own scripts extrapolate them in k-points, apply the DFT code's correction for the incomplete basis, interpolate the corrections onto the crystal's denser bands, and for heavy atoms may estimate spin–orbit coupling from its effect in r²SCAN."}, "notes": ["G₀W₀ from HSE06, by the DFT code, on the structure that r²SCAN+rVV10 relaxed in the DFT code, with the screening's full dependence on frequency and without spin–orbit coupling or phonons."], "caution": "Some of these results are doubtful; see the notes after them.", "values": {"band_gap_by_G₀W₀_from_HSE06_in_eV": 3.2, "least_direct_gap_by_G₀W₀_from_HSE06_in_eV": 4.24, "excess_of_the_least_direct_gap_over_the_band_gap_by_G₀W₀_from_HSE06_in_eV": 1.04}, "structure": {"cell": {"a": 10.616}, "sites": [["Cs", "8c", 0.25, 0.25, 0.25], ["Ag", "4a", 0, 0, 0], ["Sb", "4b", 0.5, 0.5, 0.5], ["Cl", "24e", 0.2512, 0, 0]], "relaxed_in": "r²SCAN+rVV10", "starting_structure": "a measured one from the Crystallography Open Database"}, "notes_on_the_results": {"notes": ["Band gap by G₀W₀: 3.20 eV, indirect, from X to L. The least direct gap is 4.24 eV, at a point near k = (0.78, 0.44, 0.22). Here k is in the reciprocal axes of the conventional cell.", "In HSE06, G₀W₀'s two edge states lie 2.15 eV apart. The quasiparticles' weights Z are 0.79 at the top and 0.81 at the bottom.", "Convergence: 16 k-points, with the screening and the empty bands cut off at 100 eV, give an unconverged 2.78 eV between the final edge states. Extrapolating the mesh, from 8 and 16 points, changes that by −0.03 eV. The DFT code's own correction for the incomplete basis, taken from two further runs on that finer mesh, one without it and one with it and with the program's own choice of bands and screening cutoff, changes those states' separation by +0.44 eV. An edge lies between the mesh's points, where the correction is interpolated. The numerical error is about ±0.25 eV, mostly from the basis. That error's share from the basis isn't measured for this crystal, but is taken as 40% of the correction, and at least 0.25 eV.", "The compact d levels of Ag converge very slowly with the basis in GW, so where they form a band edge, the gap rests on the DFT code's correction for that basis, and may be off by a few tenths of an eV. Spin–orbit coupling narrows r²SCAN's gap by 0.04 eV."], "on_the_method": {"caveats": ["The compact d levels of Ag converge very slowly with the basis in GW, so where they form a band edge, the gap rests on the DFT code's correction for that basis, and may be off by a few tenths of an eV.", "An edge lies between the mesh's points, where the correction is interpolated. The numerical error is about ±0.25 eV, mostly from the basis. That error's share from the basis isn't measured for this crystal, but is taken as 40% of the correction, and at least 0.25 eV."], "uncertainty_of_the_calculation": {"band gap": "0.25 eV"}}}, "run_times": {"this_calculation": ["G₀W₀@HSE06 quasiparticle energies with their ground state, 2 runs (10 atoms, 726 bands, 100 eV screening cutoff): 57 s (2×2×2 k-mesh) and 65 s (16 k-points) on 4 vCPUs (Intel Xeon).", "G₀W₀@HSE06 quasiparticle energies without the basis correction, with their ground state (10 atoms, 16 k-points, 726 bands, 100 eV screening cutoff): 35 s on 4 vCPUs (AMD EPYC).", "G₀W₀@HSE06 quasiparticle energies with the basis correction, with their ground state (10 atoms, 16 k-points, 405 bands, 101 eV screening cutoff): 30 s on 4 vCPUs (AMD EPYC).", "r²SCAN+rVV10 single point with band energies (10 atoms, 3×3×3 k-mesh, bands at 1 k-point): 6 s on 4 vCPUs (Intel Xeon).", "r²SCAN single point, 2 runs (10 atoms): 5 s (3×3×3 k-mesh) and 6 s (5×5×5 k-mesh) on 4 vCPUs (AMD EPYC).", "r²SCAN single point with band energies, 3 runs (10 atoms, 3×3×3 k-mesh): from 6 s (bands at 1 k-point) to 8 s (bands at 14 k-points) on 4 vCPUs, summing to 22 s.", "r²SCAN+SOC single point with band energies (10 atoms, 3×3×3 k-mesh, with a search for the band edges over many further k-points): 11 s on 16 vCPUs (Intel Xeon).", "Together these used 18 vCPU-minutes."]}}